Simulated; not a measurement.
{"formula": "Ba6Mn5O15", "space_group": "R32", "property": "piezoelectric response", "method": {"name": "r²SCAN+U (U = 1.7 eV on Mn), from the Berry phases and stresses of strained cells, the Born charges and the vibrations at Γ, at 0 K, with those charges from Berry phases, and with the electronic permittivity in HSE06, in its magnetic order", "program": "dft", "known_error": "In our tests of r²SCAN on three crystals like wurtzite, d₃₃ was 2 to 20% from the measured one, and a soft crystal's coefficients, or those whose electrons' and atoms' parts largely cancel, can be much further off; none of those tests was on a magnet."}, "notes": ["Perturbation theory here doesn't take r²SCAN with spin, so the electronic permittivity, on which k² and g rest in part, is HSE06's. In our tests HSE06's electronic permittivity was 5% below the measured one in MnO, and 7 to 25% below PBEsol+U's in four oxides.", "The coefficients are the independent ones of one domain, in Voigt's notation, with x along a and y in the plane of a and b. e is for a held strain, and d for a free crystal. Both change sign in the inverted crystal.", "The remaining notes are on the crystal's structure and ground state.", "In our tests on oxides, the gap in r²SCAN with a U missed measured ones by 0.5 eV on average, and was about as often too wide as too narrow.", "r²SCAN+U can choose the wrong magnetic order, or give one to a crystal that really has none."], "values": {"largest_longitudinal_e_C_per_m2": 0.25, "largest_longitudinal_d_pC_per_N": 2.7, "largest_shear_d_pC_per_N": 5.4, "size_of_hydrostatic_d_pC_per_N": 0.0, "largest_longitudinal_g_mV_m_per_N": 20.1, "largest_thickness_coupling_k2_percent": 0.3, "largest_shear_thickness_coupling_k2_percent": 1.0, "largest_clamped_film_e31f_C_per_m2": 0.36, "largest_harvesting_figure_GPa": 0.98, "e_C_per_m2": {"e11": 0.25, "e14": 0.02}, "d_pC_per_N": {"d11": 2.7, "d14": 0.5}, "elastic_constants_GPa": {"C11": 168, "C12": 75.3, "C13": 50.2, "C33": 258, "C44": 38.9, "C14": -1.1}}, "structure": {"cell": {"a": 10.062, "c": 12.893}, "sites": [["Ba", "9d", 0.6467, 0, 0], ["Ba", "9e", 0.3325, 0, 0.5], ["Mn", "3a", 0, 0, 0], ["Mn", "6c", 0, 0, 0.2069], ["Mn", "6c", 0, 0, 0.4041], ["O", "9e", 0.8548, 0, 0.5], ["O", "18f", 0.007, 0.8532, 0.1257], ["O", "18f", 0.0072, 0.1516, 0.6861]], "relaxed_in": "r²SCAN+U (U = 1.7 eV on Mn)", "starting_structure": "a guess, made by putting other elements into another crystal's structure, and relaxing or resizing it with learned potentials"}, "ground_state": {"method": "r²SCAN+U", "program": "dft", "energy_above_hull_meV_per_atom": 1, "magnetic_order": "antiferromagnetic"}, "notes_on_the_results": {"notes": ["The longitudinal e is largest in size along a, at +0.25 C/m². Of that, +0.06 comes from the electrons with the atoms held, and +0.19 from the atoms' shifts, to which the vibration at 167 cm⁻¹ (43% Mn, 29% O and 27% Ba, by kinetic energy) gives +0.10.", "A plate's most nearly longitudinal thickness vibration has a coupling k² of up to 0.3%, with the plate's normal along a. Along it, the static permittivity with the cell held is 14.9, and the stiffness against stretching is 168 GPa. A shear thickness vibration's k² is up to 1.0%, with the normal along (x, y, z) = (0.00, 1.00, 0.04). Its motion is along (x, y, z) = (1.00, 0.00, 0.00), with an e of 0.25 C/m² in size and a stiffness at zero field of 46.5 GPa. The static permittivity along that normal is 14.9.", "In a film that its substrate holds in the plane, the transverse coefficient e₃₁,f, which is the charge on its faces for a stretch in the plane, is up to 0.36 C/m² in size, with the film's normal along a. With that normal, e₃₁,f is −0.36 C/m² for a stretch along (x, y, z) = (0.00, 1.00, −0.06), against −0.07 for one across that. Of the −0.36, −0.08 comes from the electrons with the atoms held, and −0.28 from the atoms' shifts. The harvesting figure e₃₁,f²/ε is up to 0.98 GPa, with the normal along a, where the film's relative permittivity is 15.0.", "In size, the largest longitudinal d is 2.7 pC/N, along a. The largest voltage coefficient g of a plate with electrodes on its faces, which is d over the free crystal's permittivity, both along its normal, is 20.1 mV m/N, along a. The largest shear coefficient of any cut is 5.4 pC/N in size, with the field along (x, y, z) = (0.00, 1.00, 0.05), and the shear in a plane that contains the field. The crystal isn't polar, so an equal pressure on all sides gives no polarisation.", "For comparison, the crystal was relaxed again and calculated wholly in PBEsol, with a U of 3.9 eV on Mn. Its volume there is 2.1% smaller. Its gap on the k-mesh is then 1.56 eV. That gives a largest longitudinal e of 0.25 C/m² and d of 2.8 pC/N. That relaxation, and any run in PBEsol with phonons or Berry phases, count in this record's times, but not in its values."]}, "run_times": {"this_property": ["r²SCAN+U finite-difference Γ-point phonons with their ground state (52 atoms, 3×3×3 k-mesh, spin-polarised): 16 min on 16 vCPUs (AMD EPYC).", "r²SCAN+U single point with Berry-phase polarisation, 32 runs (52 atoms, spin-polarised): from 44 s to 3.9 min (both of those: 3×3×3 k-mesh) on 16 vCPUs, summing to 58 min.", "HSE06 single point (52 atoms, 9 k-points, spin-polarised): 1.9 min on 16 vCPUs (Intel Xeon).", "HSE06 DFPT permittivity and Born charges with their ground state (52 atoms, 9 k-points, spin-polarised): 97 min on 32 vCPUs (Intel Xeon).", "PBEsol+U single point (52 atoms, 16 k-points, spin-polarised): 45 s on 4 vCPUs (Intel Xeon).", "PBEsol+U single point (52 atoms, 4×4×4 k-mesh, spin-polarised): 45 s on 16 vCPUs (Intel Xeon).", "PBEsol+U relaxation (52 atoms, 16 k-points, spin-polarised, 6 steps): 32 s on 16 vCPUs (Intel Xeon).", "PBEsol+U single point with band energies, 4 runs (52 atoms, 4×4×4 k-mesh, spin-polarised): from 23 s (bands at 6 k-points) to 1.9 min (bands at 31 k-points) on 16 vCPUs, summing to 4.2 min.", "PBEsol+U DFPT Γ-point phonons, permittivity and Born charges with their ground state (52 atoms, 3×3×3 k-mesh, further k-points of its own for the field's response, spin-polarised): 13 min on 16 vCPUs (Intel Xeon).", "PBEsol+U single point with Berry-phase polarisation, 5 runs (52 atoms, 4×4×4 k-mesh, spin-polarised): 51 to 80 s each on 16 vCPUs, summing to 5.6 min.", "Together these used 78 vCPU-hours."]}}